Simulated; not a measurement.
{"series": "Ions by the loss of Me from MoCp₃₋ₙMeₙ, in the gas", "what_changes": "the number of Cp ligands that Me replaces, n", "about": "These values are gathered from the members' own records, and the series may have further members that aren't given here. A pair of members is compared in the methods that have both. The methods disagree on it if two put it in opposite orders, each by more than any stated margin, and it's otherwise too close to tell if one is within that margin. Signs are counted likewise. A percentage is null where the mean size is within the margin. Agreement between methods doesn't show that they're right.", "quantities": [{"quantity": "the threshold at 0 K of dissociative attachment, with the electron on what is lost, in eV", "methods_and_checks": ["A threshold is the least energy that an electron has to bring for the parts at rest, with no barrier or resonance calculated, and a negative one means that the step gives out energy. Single points in PySCF, in a triple-zeta basis with diffuse functions (quadruple zeta for CCSD(T)), on ωB97X-D3(BJ) structures, with a shared spin–orbit shift and, unless the value is vertical, zero-point energy. A member may never have been made. Each ion has the lowest form that any start reached. Other isomers weren't searched for, and may lie lower. Thresholds of attachment aren't checked against measurements."], "members": [{"member": "e⁻ + MoCp2Me → MoCp2 + CH3⁻", "ωB97M-V": 1.74, "PBE0-D3(BJ)": 1.8, "r²SCAN-D4": 1.8, "B2GP-PLYP-D3(BJ)": 1.95}, {"member": "e⁻ + MoCpMe2 → MoCpMe + CH3⁻", "note": "The doublet of MoCpMe2 lies too close to its quartet to be sure of its spin. ", "ωB97M-V": 2.31, "PBE0-D3(BJ)": 2.4, "r²SCAN-D4": 2.37, "B2GP-PLYP-D3(BJ)": 2.28, "CCSD(T)": 2.24}, {"member": "e⁻ + MoMe3 → MoMe2 + CH3⁻", "ωB97M-V": 2.45, "PBE0-D3(BJ)": 2.52, "r²SCAN-D4": 2.51, "B2GP-PLYP-D3(BJ)": 2.53, "CCSD(T)": 2.43}], "agreement": {"margin": 0.05, "all methods": {"on_each_member's_sign": {"agree": 3, "disagree": 0}, "on_each_pair's_order": {"agree": 3, "disagree": 0}}, "PBE0-D3(BJ) against ωB97M-V": {"on_each_member's_sign": {"agree": 3, "disagree": 0}, "on_each_pair's_order": {"agree": 3, "disagree": 0}, "mean_difference": 0.0733, "mean_absolute_difference_as_percent_of_the_mean_size": 3.4, "mean_absolute_difference_in_changes_between_members_as_percent_of_their_mean_size": 4.2}, "r²SCAN-D4 against ωB97M-V": {"on_each_member's_sign": {"agree": 3, "disagree": 0}, "on_each_pair's_order": {"agree": 3, "disagree": 0}, "mean_difference": 0.06, "mean_absolute_difference_as_percent_of_the_mean_size": 2.8, "mean_absolute_difference_in_changes_between_members_as_percent_of_their_mean_size": 0.0}, "B2GP-PLYP-D3(BJ) against ωB97M-V": {"on_each_member's_sign": {"agree": 3, "disagree": 0}, "on_each_pair's_order": {"agree": 3, "disagree": 0}, "mean_difference": 0.0867, "mean_absolute_difference_as_percent_of_the_mean_size": 4.9, "mean_absolute_difference_in_changes_between_members_as_percent_of_their_mean_size": 33.8}, "CCSD(T) against ωB97M-V": {"on_each_member's_sign": {"agree": 2, "disagree": 0}, "on_each_pair's_order": {"agree": 1, "disagree": 0}, "mean_difference": -0.045, "mean_absolute_difference_as_percent_of_the_mean_size": 1.9, "mean_absolute_difference_in_changes_between_members_as_percent_of_their_mean_size": 35.7}}}, {"quantity": "the threshold at 0 K of dissociative ionisation, in eV", "methods_and_checks": ["A threshold is the least energy that an electron has to bring for the parts at rest, with no barrier or resonance calculated, and a negative one means that the step gives out energy. Single points in PySCF, in a triple-zeta basis with diffuse functions (quadruple zeta for CCSD(T)), on ωB97X-D3(BJ) structures, with a shared spin–orbit shift and, unless the value is vertical, zero-point energy. A member may never have been made. Each ion has the lowest form that any start reached. Other isomers weren't searched for, and may lie lower. The check that follows covers only the members that are marked as within it. On 16 measured thresholds of dissociative ionisation (of halomethanes, three hydrides and three carbonyls), ωB97M-V is off by a mean of 0.25 eV (2.1%), which passes the limit of 3% that was set beforehand, as do its trends."], "members": [{"member": "e⁻ + MoCp2Me → MoCp2⁺ + CH3 + 2 e⁻", "ωB97M-V": 7.66, "PBE0-D3(BJ)": 7.53, "r²SCAN-D4": 7.51, "B2GP-PLYP-D3(BJ)": 7.81}, {"member": "e⁻ + MoCpMe2 → MoCpMe⁺ + CH3 + 2 e⁻", "note": "The doublet of MoCpMe2 lies too close to its quartet to be sure of its spin. ", "ωB97M-V": 8.52, "PBE0-D3(BJ)": 8.39, "r²SCAN-D4": 8.3, "B2GP-PLYP-D3(BJ)": 8.42, "CCSD(T)": 8.54}, {"member": "e⁻ + MoMe3 → MoMe2⁺ + CH3 + 2 e⁻", "ωB97M-V": 9.81, "PBE0-D3(BJ)": 9.85, "r²SCAN-D4": 9.91, "B2GP-PLYP-D3(BJ)": 9.86, "CCSD(T)": 9.97}], "agreement": {"margin": 0.05, "all methods": {"on_each_member's_sign": {"agree": 3, "disagree": 0}, "on_each_pair's_order": {"agree": 3, "disagree": 0}}, "PBE0-D3(BJ) against ωB97M-V": {"on_each_member's_sign": {"agree": 3, "disagree": 0}, "on_each_pair's_order": {"agree": 3, "disagree": 0}, "mean_difference": -0.0733, "mean_absolute_difference_as_percent_of_the_mean_size": 1.2, "mean_absolute_difference_in_changes_between_members_as_percent_of_their_mean_size": 7.9}, "r²SCAN-D4 against ωB97M-V": {"on_each_member's_sign": {"agree": 3, "disagree": 0}, "on_each_pair's_order": {"agree": 3, "disagree": 0}, "mean_difference": -0.09, "mean_absolute_difference_as_percent_of_the_mean_size": 1.8, "mean_absolute_difference_in_changes_between_members_as_percent_of_their_mean_size": 14.9}, "B2GP-PLYP-D3(BJ) against ωB97M-V": {"on_each_member's_sign": {"agree": 3, "disagree": 0}, "on_each_pair's_order": {"agree": 3, "disagree": 0}, "mean_difference": 0.0333, "mean_absolute_difference_as_percent_of_the_mean_size": 1.2, "mean_absolute_difference_in_changes_between_members_as_percent_of_their_mean_size": 11.6}, "CCSD(T) against ωB97M-V": {"on_each_member's_sign": {"agree": 2, "disagree": 0}, "on_each_pair's_order": {"agree": 1, "disagree": 0}, "mean_difference": 0.09, "mean_absolute_difference_as_percent_of_the_mean_size": 1.0, "mean_absolute_difference_in_changes_between_members_as_percent_of_their_mean_size": 10.9}}}, {"quantity": "the threshold at 0 K of dissociative attachment, with the electron on what remains, in eV", "methods_and_checks": ["A threshold is the least energy that an electron has to bring for the parts at rest, with no barrier or resonance calculated, and a negative one means that the step gives out energy. Single points in PySCF, in a triple-zeta basis with diffuse functions (quadruple zeta for CCSD(T)), on ωB97X-D3(BJ) structures, with a shared spin–orbit shift and, unless the value is vertical, zero-point energy. A member may never have been made. Each ion has the lowest form that any start reached. Other isomers weren't searched for, and may lie lower. Thresholds of attachment aren't checked against measurements."], "members": [{"member": "e⁻ + MoCp2Me → MoCp2⁻ + CH3", "ωB97M-V": 1.34, "PBE0-D3(BJ)": 1.24, "r²SCAN-D4": 1.17, "B2GP-PLYP-D3(BJ)": 1.14}, {"member": "e⁻ + MoCpMe2 → MoCpMe⁻ + CH3", "note": "The doublet of MoCpMe2 lies too close to its quartet to be sure of its spin. Its own record has more doubts.", "ωB97M-V": 1.84, "PBE0-D3(BJ)": 1.96, "r²SCAN-D4": 1.82, "B2GP-PLYP-D3(BJ)": 1.59, "CCSD(T)": 1.62}, {"member": "e⁻ + MoMe3 → MoMe2⁻ + CH3", "note": "The methods disagree on the spin of MoMe2⁻: the quartet is lower in ωB97M-V, by up to 0.02 eV. The relaxed MoMe2⁻ is taken as the sextet in every method.", "ωB97M-V": 1.98, "PBE0-D3(BJ)": 1.98, "r²SCAN-D4": 2.02, "B2GP-PLYP-D3(BJ)": 2.01, "CCSD(T)": 1.83}], "agreement": {"margin": 0.05, "all methods": {"on_each_member's_sign": {"agree": 3, "disagree": 0}, "on_each_pair's_order": {"agree": 2, "disagree": 0, "too_close_to_tell": 1}}, "PBE0-D3(BJ) against ωB97M-V": {"on_each_member's_sign": {"agree": 3, "disagree": 0}, "on_each_pair's_order": {"agree": 2, "disagree": 0, "too_close_to_tell": 1}, "mean_difference": 0.00667, "mean_absolute_difference_as_percent_of_the_mean_size": 4.3, "mean_absolute_difference_in_changes_between_members_as_percent_of_their_mean_size": 34.4}, "r²SCAN-D4 against ωB97M-V": {"on_each_member's_sign": {"agree": 3, "disagree": 0}, "on_each_pair's_order": {"agree": 3, "disagree": 0}, "mean_difference": -0.05, "mean_absolute_difference_as_percent_of_the_mean_size": 4.5, "mean_absolute_difference_in_changes_between_members_as_percent_of_their_mean_size": 32.8}, "B2GP-PLYP-D3(BJ) against ωB97M-V": {"on_each_member's_sign": {"agree": 3, "disagree": 0}, "on_each_pair's_order": {"agree": 3, "disagree": 0}, "mean_difference": -0.14, "mean_absolute_difference_as_percent_of_the_mean_size": 9.3, "mean_absolute_difference_in_changes_between_members_as_percent_of_their_mean_size": 43.7}, "CCSD(T) against ωB97M-V": {"on_each_member's_sign": {"agree": 2, "disagree": 0}, "on_each_pair's_order": {"agree": 1, "disagree": 0}, "mean_difference": -0.185, "mean_absolute_difference_as_percent_of_the_mean_size": 9.7, "mean_absolute_difference_in_changes_between_members_as_percent_of_their_mean_size": 50.0}}}]}